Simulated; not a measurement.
{"formula": "Mn2CrSe6", "space_group": "C2/m", "property": "one free layer's structure and bands, and the energy to peel it off the crystal", "method": {"name": "r²SCAN+rVV10", "program": "dft", "known_error": "Layers with moments or a Hubbard U are all but untested against measurement, and in our tests of r²SCAN+rVV10 on others its exfoliation energies lay within the wide scatter of measurements for three crystals and 35% under the one measurement for a fourth, and of gapless layers only graphene has been compared, whose work function it put 0.3 eV too low."}, "notes": ["The layer's values leave out spin–orbit coupling.", "The free layer keeps the order of spins that it has within the crystal, and no other was tried.", "r²SCAN can give a metal moments that the real one lacks, so the layer's may be false, and so may the bands that it has with them.", "The shortest contact between the crystal's layers is Se–Se.", "The layer was relaxed with about 14 Å of vacuum between its images, keeping its symmetry, and wasn't tested for distortions or unstable vibrations. Its cell is converged to about 0.3% by its stress, with any steps made between relaxations in fixed cells.", "The space group and the ground state are the bulk crystal's, as are the sizes of the errors in the later notes, though their warnings about the method hold for the layer too.", "The remaining notes are on the crystal's structure and ground state.", "Without a U, r²SCAN+rVV10 can turn an insulating sulfide or selenide with moments into a metal, as r²SCAN did GaV₄S₈ in our tests, though most such metals had no gap in HSE06 either.", "r²SCAN+rVV10 can give a metal moments that are too large, or that the real one lacks, and can choose the wrong order."], "caution": "Some of these results are doubtful; see the notes after them.", "values": {"exfoliation_energy_meV_per_Å2": 20.4, "exfoliation_energy_meV_per_atom": 73, "exfoliation_energy_from_a_better_stacking_meV_per_Å2": 22.6, "layer_band_gap_eV": 0.0, "layer_states_at_fermi_level_per_eV_per_atom": 0.2, "layer_work_function_eV": 5.77, "layer_magnetic_order": "ferromagnetic", "layer_net_moment_μB_per_formula_unit": 8.36, "layer_thickness_between_outermost_nuclei_Å": 2.94, "layer_strain_when_freed_percent": -1.3, "layer_spacing_in_the_crystal_Å": 5.94, "shortest_contact_between_layers_Å": 3.67}, "structure": {"free_layer": {"layer_group_in_its_standard_setting": "c2/m11", "cell": {"a": 3.473, "b": 9.201, "gamma": 100.88}, "columns": ["element", "x", "y", "height_Å", "moment_within_its_sphere_μB"], "atoms": [["Mn", 0.3339, 0.6679, -0.009, 3.17], ["Mn", 0.6661, 0.3321, 0.009, 3.17], ["Cr", 0.0, 0.0, 0.0, 2.76], ["Se", 0.5577, 0.1153, -1.468, -0.17], ["Se", 0.8877, 0.7754, -1.465, -0.15], ["Se", 0.2212, 0.4424, -1.43, -0.16], ["Se", 0.7788, 0.5576, 1.43, -0.16], ["Se", 0.1123, 0.2246, 1.465, -0.15], ["Se", 0.4423, 0.8847, 1.468, -0.17]], "relaxed_in": "r²SCAN+rVV10"}, "bulk_crystal": {"cell": {"a": 15.509, "b": 3.52, "c": 7.261, "beta": 104.95}, "sites": [["Mn", "4i", 0.3341, 0, 0.6675], ["Cr", "2a", 0, 0, 0], ["Se", "4i", 0.1669, 0, 0.0946], ["Se", "4i", 0.168, 0, 0.5726], ["Se", "4i", 0.4981, 0, 0.7542]], "relaxed_in": "r²SCAN+rVV10", "starting_structure": "a calculated one from the Alexandria database"}}, "ground_state": {"method": "r²SCAN+rVV10", "program": "dft", "energy_above_hull_meV_per_atom": 7, "magnetic_order": "ferromagnetic"}, "notes_on_the_results": {"notes": ["By an estimate from runs of rigid layers, the crystal would gain 2.2 meV/Å² by sliding its layers to another stacking."]}, "run_times": {"this_property": ["r²SCAN+rVV10 single point, 10 runs (9 atoms, spin-polarised): from 29 s (96 k-points, cell with vacuum) to 88 s (1,056 k-points) on 16 vCPUs (AMD EPYC), summing to 10 min.", "r²SCAN+rVV10 relaxation in a fixed cell, 4 runs (9 atoms, 96 k-points, spin-polarised, cell with vacuum, 4 steps): 40 to 52 s each on 16 vCPUs (AMD EPYC), summing to 3.0 min.", "r²SCAN+rVV10 single point with band energies (9 atoms, 96 k-points, bands at 114 k-points, spin-polarised, cell with vacuum): 48 s on 16 vCPUs (AMD EPYC).", "Together these used 3.8 vCPU-hours."]}}